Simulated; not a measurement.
{"formula": "Cs3Y2(NH2)9", "space_group": "R-3c", "property": "lattice thermal conductivity", "of": {"temperature_K": 300}, "method": {"name": "harmonic phonons by finite displacements in r²SCAN", "program": "Our DFT code for the forces and phonopy 4.13 for the interpolation, with our own scripts for the force constants and sums", "known_error": "In our tests of r²SCAN, 11 of 136 crystals with a measured structure had an imaginary mode, and in 7 crystals whose lowest mode was at 20i to 73i cm⁻¹, VASP's lay within 9 cm⁻¹ of it."}, "notes": ["The remaining notes are on the crystal's structure and ground state.", "The gap in r²SCAN is typically 20 to 30% too narrow, by our tests."], "caution": "Some of these results are doubtful; see the notes after them.", "values": {"conductivity_W_per_m_K": null}, "structure": {"cell": {"a": 12.232, "c": 18.064}, "sites": [["Cs", "18e", 0.3586, 0, 0.25], ["Y", "12c", 0, 0, 0.1537], ["N", "18e", 0.8564, 0, 0.25], ["N", "36f", 0.0068, 0.163, 0.4152], ["H", "36f", -0.0051, 0.2388, 0.4088], ["H", "36f", 0.0495, 0.1748, 0.4653], ["H", "36f", 0.0732, 0.2319, 0.7604]], "relaxed_in": "r²SCAN", "starting_structure": "a calculated one from the Materials Project"}, "ground_state": {"method": "r²SCAN", "program": "our DFT code", "energy_above_hull_meV_per_atom": 0, "magnetic_order": "none"}, "notes_on_the_results": {"notes": ["No conductivity was calculated, since the Boltzmann equation needs every phonon to be real.", "There are imaginary modes at 4 of the 4 wavevectors that were calculated. The lowest calculated mode is 225i cm⁻¹ at Γ. It has 91% of its kinetic energy on H, and moves the atoms mostly perpendicular to c. H moves furthest. So the crystal would distort at 0 K, unless zero-point motion prevents it. Heat can make such a structure stable, which harmonic phonons can't show."]}, "run_times": {"this_property": ["Our DFT code, r²SCAN single point, 148 runs: from 21 s (64 atoms, 32 k-points) to 2.1 min (128 atoms, 16 k-points) on 16 vCPUs (Intel Xeon), summing to 2.5 h.", "Our DFT code, r²SCAN DFPT permittivity and Born charges with their ground state (64 atoms, 3×3×3 k-mesh, further k-points of its own for the field's response): 51 s on 16 vCPUs (Intel Xeon).", "phonopy, phonon spectrum and thermal properties from given force constants (64 atoms): 30 s on 4 vCPUs (Intel Xeon).", "phonopy, phonon density of states from given force constants (64 atoms): 4 s on 4 vCPUs (Intel Xeon).", "Together these used 41 vCPU-hours."]}}